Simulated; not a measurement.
{"fragment": "CH2CHCH2", "formula": "C3H5", "face": "CoSi₂(110)", "about": "Part of a network of reactions for the thermal atomic layer deposition of CoSi2 on itself. The slab was cut from the crystal at rev-vdW-DF2's lattice (a = 5.349 Å), and is 7.6 Å thick, with its lowest 60% of atoms held and Co and Si outermost. In rev-vdW-DF2 its surface energy is 16% above that of the lowest face that was tried, (111), at chemical potentials midway between those of the film's equilibria with its two neighbouring solids. In rev-vdW-DF2's tests of this slab with Cl, CO and an adatom, a finer k-mesh than the energies' moved an energy of adsorption by up to 0.03 eV (1.8%), a wider cell (where the site was the same) by 0.02 eV (1.3%), and more held layers by 0.03 eV (1.8%), where the percentages are of those energies' mean size.", "method": "Plane-wave PAW DFT. rev-vdW-DF2 made the structures and vibrations, from starts that learned potentials proposed, and r²SCAN+rVV10, optB88-vdW and RPBE are single points on those structures. optB88-vdW is close kin to rev-vdW-DF2, so their agreement shows little, and RPBE has no dispersion, so it binds large fragments too weakly. A star marks what is adsorbed. Each fragment is alone in its cell on a clean face, where a film that grows is crowded and rough. Energies are electronic, with no zero-point energy unless they say so. The slab is Co30Si60, with its lowest 54 atoms held, in a cell of 1.21 nm² by 22.5 Å, with a dipole correction. Its k-mesh is 2×2 shifted for structures and 3×3 shifted for energies, which are extrapolated from a Gaussian smearing of 0.2 eV. Each energy had a search for lower electronic states. rev-vdW-DF2's also tested for a magnet, and the other methods have spin only where it found one. Free molecules and solids were relaxed in rev-vdW-DF2 too, in cells and meshes of their own, and each method has one cutoff for them and the slab. Atoms count as bonded within 1.22 times the sum of their covalent radii plus 0.1 Å, and hollows of different stacking aren't told apart. Wavenumbers are with the slab held still, so by the reduced mass the stretch of a bond to one of its atoms is too low, by up to about half where that atom is much the lighter.", "search": "The learned potential PET-MAD relaxed 112 starts, which were made by docking it at random sites. It then tried 64 changes to the lowest. Another learned potential relaxed 144 more starts. DFT relaxed 5 of the proposed structures.", "known_errors": ["Against 9 binding energies of H, O and small molecules on Ru, Rh and Ir, derived from measurements, the mean absolute error was 0.33 eV (29% of the mean size) in rev-vdW-DF2, 0.49 (43%) in r²SCAN+rVV10, 0.33 (29%) in optB88-vdW and 0.29 (25%) in RPBE. In rev-vdW-DF2, all of them were too strong. RPBE's error is mostly that of NH₃ and two alkanes, which it binds too weakly or not at all. In rev-vdW-DF2, 7 differences between them of over 0.2 eV (0.61 on average) were 25% off, and 100% had the right sign. So rev-vdW-DF2 missed our pass mark (0.2 eV and 25%, with differences under 50% off and 85% right in sign). Trends between faces are barely tested. No measured case had a halogen, a precursor or a large ligand, or was on Mo or a compound.", "A random 75 early fragments were searched again, about three times as hard and from another seed. In rev-vdW-DF2 that found a state over 0.1 eV lower (3% of a mean formation energy) in 6 of them, by at most 0.8 eV. The larger ones among them had had about 50 to 65 starts on PET-MAD, where later ones have 112."], "first_starts_that_became_something_else_on_PET-MAD": {"cyclo[CH2CH2CH]*": 3}, "formation_energy_eV": {"reaction": "3 CH4(g) → CH2CHCH2* + 3.5 H2(g)", "rev-vdW-DF2": 2.15, "r²SCAN+rVV10": 2.26, "optB88-vdW": 2.17, "RPBE": 3.19, "range": "1.04 eV, 43% of their mean size (0.11 eV without RPBE)", "signs": "agree"}, "in_rev-vdW-DF2": {"bonded": "C to 1 Co and 1 Si; C to 1 Co; C to 1 Si", "bonds_to_the_slab_Å": {"C1–Co(s)": [2.14], "C1–Si(s)": [2.23], "C4–Co(s)": [2.04], "C6–Si(s)": [1.93]}, "own_bonds_Å": {"C1–H2": 1.1, "C1–H3": 1.1, "C1–C4": 1.45, "C4–H5": 1.09, "C4–C6": 1.5, "C6–H7": 1.1, "C6–H8": 1.1}, "bader_charge_e": -0.85, "bader_charges_e": {"C1": -0.34, "H2": 0.04, "H3": 0.05, "C4": -0.12, "H5": 0.05, "C6": -0.59, "H7": 0.02, "H8": 0.03}, "work_function_eV": {"clean": 5.09, "with_it": 4.57}, "d_band_centre_of_the_bonded_atoms_when_clean_eV": -1.17, "largest_move_of_a_slab_atom_Å": 0.31, "poses_and_their_eV_above_it_on_the_structures_mesh": [["C to 1 Co and 1 Si; C to 1 Co; C to 1 Si", 0.0], ["C to 1 Si; C to 1 Co; C to 1 Co and 1 Si", 0.0], ["C to 1 Si; C to 1 Co (×2)", 0.0], ["C to 1 Si (×2); C to 1 Co", 0.21]], "structure_Å": "C1 0.00 0.00 1.73; H2 1.04 0.36 1.70; H3 -0.67 0.63 2.32; C4 -0.12 -1.42 1.97; H5 -0.95 -1.76 2.60; C6 1.11 -2.29 1.92; H7 2.03 -1.76 2.21; H8 1.02 -3.21 2.51; Co(s) -0.88 -1.09 0.10; Si(s) -0.48 1.13 -0.14; Si(s) 0.97 -2.70 0.03"}, "run_times": ["a search for a fragment's poses with the learned potential PET-MAD (98 atoms): 628 s on 16 vCPUs (AMD EPYC).", "relaxations with a learned potential, and not DFT (98 atoms): 31 s on one shared H100.", "rev-vdW-DF2 relaxation of a slab, 6 runs (90 to 98 atoms): 25 to 360 s each on 16 vCPUs (AMD EPYC, Intel Xeon).", "rev-vdW-DF2 single point on a slab, with a search for lower electronic states, 4 runs (90 to 98 atoms): 28 to 402 s each on 16 vCPUs (AMD EPYC, Intel Xeon).", "r²SCAN+rVV10 single point on a slab, with a search for lower electronic states, 2 runs (90 to 98 atoms): 234 to 393 s each on 16 vCPUs (Intel Xeon).", "optB88-vdW single point on a slab, with a search for lower electronic states, 2 runs (90 to 98 atoms): 46 to 56 s each on 16 vCPUs (AMD EPYC, Intel Xeon).", "RPBE single point on a slab, with a search for lower electronic states, 2 runs (90 to 98 atoms): 50 to 75 s each on 16 vCPUs (Intel Xeon).", "rev-vdW-DF2 force constants of an adsorbate by finite differences in the DFT code, 2 runs (98 atoms): 503 to 602 s each on 16 vCPUs (Intel Xeon)."]}